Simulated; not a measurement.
{"formula": "HoB2", "space_group": "P6/mmm", "property": "relaxed structure and formation energy", "method": {"name": "r²SCAN", "program": "our DFT code", "known_error": "On compounds of trivalent lanthanides with 4f in the core in our tests, it missed measured volumes by 1.5% and five formation enthalpies by 0.1 eV per atom on average. Its competing phases and elements may have used one too. Put on one zero, their energies agreed within 0.13 meV per atom in nine of ten, but about one magnetic run in fifty ended in another state."}, "notes": ["A learned potential took the relaxation's first steps, and DFT finished it. No distortion of lower symmetry was looked for, except any that an order of spins or orbitals brings, so the crystal may be unstable against one.", "The hull is built from a list of measured and predicted phases of these elements, in the same method. Most of those were relaxed by a learned potential and then loosely by DFT, which in a few left the potential's cell as it was.", "The states at the Fermi level are averaged over about 0.1 eV.", "Our list of phases has no other structure of this formula, so none was compared.", "Ho is calculated as trivalent, with its 4f electrons held in the core, so their moment and levels are left out. Its PAW file is pslibrary's, regenerated with an added f projector that was set by agreement with VASP."], "structure": {"cell": {"a": 3.278, "c": 3.828}, "sites": [["Ho", "1a", 0, 0, 0], ["B", "2d", "1/3", "2/3", 0.5]], "relaxed_in": "r²SCAN", "before_relaxation": {"source": "a measured one from the Crystallography Open Database", "space_group": "P6/mmm", "cell": {"a": 3.281, "c": 3.813}, "sites": [["Ho", "1a", 0, 0, 0], ["B", "2d", "1/3", "2/3", 0.5]]}}, "values": {"formation_energy_eV_per_atom": -0.68, "energy_above_hull_meV_per_atom": 0, "band_gap_eV": 0.0, "states_at_fermi_level_per_eV_per_atom": 0.28, "unenhanced_sommerfeld_coefficient_mJ_per_K2_per_mol_of_atoms": 0.66, "density_g_per_cm3": 8.69, "volume_Å3_per_atom": 11.88, "magnetic_order_without_4f_moments": "none", "dimensions_of_bonding": 3, "is_polar": false, "nearest_neighbours_Å": {"B–B": 1.89, "Ho–B": 2.69}, "neighbours": {"Ho": "12 B at 2.69 Å and 6 Ho at 3.28 Å", "B": "3 B at 1.89 Å and 6 Ho at 2.69 Å"}, "lowest_mixture_of_other_formulas": [{"formula": "Ho2B5", "space_group": "P2_1/c", "share_of_atoms": 0.933, "formation_energy_eV_per_atom": -0.682, "structure_is_by_analogy": true}, {"formula": "Ho", "share_of_atoms": 0.067}], "energy_above_that_mixture_meV_per_atom": -44}, "measured": ["Measured at an unlisted temperature: a = 3.281 Å and c = 3.813 Å (Institute of Physics, Conference Series 37, 255, 1978; COD 1510717). The relaxed volume is 0.2% larger.", "The measured magnetic order is ferromagnetic, at 2 K, by magnetisation, on a single crystal (Yamamoto et al., arXiv:2506.15302, 2025). The calculation holds the 4f electrons of Ho in the core, and so leaves out their moments.", "The measured net moment is 9.01 μB per formula unit, in a field of 5 T, at 2 K, by magnetisation, on a single crystal (Yamamoto et al., arXiv:2506.15302, 2025). The calculation holds the 4f electrons of Ho in the core, and so leaves out their moments.", "The measured Curie temperature is 15 K, by heat capacity and resistivity, on a single crystal (Yamamoto et al., arXiv:2506.15302, 2025). The calculation holds the 4f electrons of Ho in the core, and so leaves out their moments.", "The measured direction of the moments is tilted by 50° from the basal plane, at 2 K, by magnetisation, on a single crystal (Yamamoto et al., arXiv:2506.15302, 2025). The calculation holds the 4f electrons of Ho in the core, and so leaves out their moments.", "A real order can be non-collinear, or repeat over a longer distance than any of the few arrangements that are calculated.", "A measured moment includes the orbital part, which a calculation without spin–orbit coupling leaves out.", "Measured: density 8.8 g/cm³ (AlB2 type, calculated from lattice constants).", "Measured: density 8.72 g/cm³ (hexagonal).", "Measured: volume 11.85 Å³/atom (diffraction)."], "notes_on_the_results": {"notes": ["The formation energy is relative to hcp Ho (with weak ferromagnetic 5d moments in r²SCAN; another order or stacking of that metal may lie slightly lower) and α-rhombohedral B.", "The relaxed crystal is itself among the listed phases, one from the Materials Project, and the Materials Project or the COD lists a sample in its space group.", "Formation energies here have false steps from one lanthanide to the next. The energy above the hull mostly cancels these steps. These calculations overstate the lanthanides' contraction. In our r²SCAN tests against measured cells, insulators' volumes were typically 2% too large with Pr or Nd and 1 to 2% too small with Dy to Tm, against 0.5% too large with Y, La or Lu.", "No lower state came from starting with parallel spins.", "In r²SCAN the crystal came out without moments, but a metal with much Ho can have a lower state with weak 5d moments, as the element has. Its formation energy, and any height above the hull, would then be slightly too high."]}, "run_times": {"relaxation_and_ground_state": ["Our DFT code, r²SCAN single point, 4 runs (3 atoms): from 3 s (294 k-points, spin-polarised) to 3 s (1,089 k-points, spin-polarised, light settings) on 4 vCPUs (AMD EPYC), summing to 12 s.", "Our DFT code, r²SCAN relaxation, 2 runs (3 atoms): 4 s (1,440 k-points, 6 steps) and 9 s (6,800 k-points, 7 steps) on 4 vCPUs (AMD EPYC).", "Our DFT code, r²SCAN single point with band energies (3 atoms, 1,440 k-points, bands at 414 k-points): 3 s on 4 vCPUs (AMD EPYC).", "Together these used 1.9 vCPU-minutes."]}}